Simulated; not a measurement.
{"formula": "Tl2In3I5", "space_group": "C2/m", "property": "Bader charges", "method": {"name": "r²SCAN+rVV10, with Bader's analysis of the density", "program": "our DFT code", "known_error": "In our tests on over 100 crystals, our DFT code's and VASP's mean charges of an element differed by 0.01 e in the median, and by about 0.3 e at most, in perchlorates, where our DFT code's match a calculation with all the electrons."}, "notes": ["A Bader charge is not an oxidation state: in a salt it's usually smaller, and in an alloy it also counts how the atoms share the space.", "Our own script averages the atoms' charges, and gives any maximum of the density on a bond between two like atoms of a non-metal or metalloid to those atoms.", "The values leave out spin–orbit coupling.", "The remaining notes are on the crystal's structure and ground state.", "Without spin–orbit coupling, the gap in r²SCAN+rVV10 of a halide of Tl or Pb is typically about 10% too narrow.", "With spin–orbit coupling a gap in r²SCAN+rVV10 is usually too narrow, so it needn't be nearer the real one than the gap without."], "structure": {"cell": {"a": 16.217, "b": 4.89, "c": 11.959, "beta": 119.46}, "sites": [["Tl", "4i", 0.3991, 0, 0.6014], ["In", "2a", 0, 0, 0], ["In", "4i", 0.1976, 0, 0.8], ["I", "2c", 0, 0, 0.5], ["I", "4i", 0.2011, 0, 0.2971], ["I", "4i", 0.3994, 0, 0.0976]], "relaxed_in": "r²SCAN+rVV10", "starting_structure": "a calculated one from the Alexandria database"}, "values": {"mean_charges_e": {"Tl": 0.58, "In": 0.63, "I": -0.61}, "mean_basin_volumes_Å3": {"Tl": 33.6, "In": 32.2, "I": 49.8}}, "ground_state": {"method": "r²SCAN+rVV10", "program": "our DFT code", "energy_above_hull_meV_per_atom": 46, "magnetic_order": "none"}, "run_times": {"this_property": ["Our DFT code, r²SCAN+rVV10 single point with Bader charges (10 atoms, 108 k-points): 13 s on 16 vCPUs (Intel Xeon)."]}}